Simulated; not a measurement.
{"formula": "K2Na2LiReO6", "space_group": "C2/m", "property": "orbital make-up of the electronic states", "method": {"name": "r²SCAN, with Löwdin's projections of the states", "program": "our DFT code", "known_error": "In our tests on 61 crystals, our DFT code and VASP agreed within 0.05 eV on a centre and 1 point on a share nine times in ten, but another choice of orbitals often changes a share by 10 to 60% of itself, and typically moves a centre by 0.1 eV, or by 0.3 for an early metal's d and 0.7 for a metal's p."}, "notes": ["Our DFT code projects the states on free atoms' orbitals, made orthogonal by Löwdin's method, and our own script averages over energy, so counts and shares are approximate.", "A shell's centre is the mean energy of the middle 80% of its filled states, over all its element's atoms, and its marks are the means around their 10% and 90% points. Its count includes its share of the bonds, so a formally empty shell has one too.", "What a shell has below the lowest energy that is counted, as in the 2s bands of N, O and F, is left out, so its count can be short.", "Energies are from the valence-band top, and states are counted down to −12 eV, or −17 for K 3p. A shell may have gaps between its marks, so its centre is a mean and needn't be a level. Weight in a distant band can pull a mark far out, and the centre too.", "The shares of the highest filled and the lowest empty state are means over any states that are degenerate with them. Those within 0.3 eV can differ, since a flatter band nearby can outweigh that state.", "The rest of the states lies in shells that aren't named, such as most elements' outer s, or in no orbital, as between the atoms. Most metals' empty p shells aren't projected on, so their neighbours' counts and shares take in part of that weight.", "These states are calculated without spin–orbit coupling, which would split Re 5d.", "The remaining notes are on the crystal's structure and ground state.", "The gap in r²SCAN is typically 20 to 30% too narrow, by our tests."], "structure": {"cell": {"a": 5.68, "b": 10.198, "c": 6.22, "beta": 118.12}, "sites": [["K", "4g", 0, 0.3254, 0], ["Na", "4h", 0, 0.168, 0.5], ["Li", "2a", 0, 0, 0], ["Re", "2d", 0, 0.5, 0.5], ["O", "4i", 0.3058, 0, 0.6712], ["O", "8j", 0.2339, 0.3702, 0.7145]], "relaxed_in": "r²SCAN", "starting_structure": "a calculated one from the Open Quantum Materials Database"}, "values": {"filled_shells": {"K 3p": {"electrons_per_atom": 5.9, "centre_eV": -11.83, "lower_mark_eV": -12.2, "upper_mark_eV": -11.6}, "Re 5d": {"electrons_per_atom": 3.8, "centre_eV": -4.49, "lower_mark_eV": -4.7, "upper_mark_eV": -4.3}, "O 2p": {"electrons_per_atom": 5.0, "centre_eV": -1.76, "lower_mark_eV": -4.5, "upper_mark_eV": -0.2}}, "shares_within_0.3_eV_of_the_valence_band_top_percent": {"O 2p": 98, "the rest": 2}, "shares_within_0.3_eV_of_the_conduction_band_bottom_percent": {"Re 5d": 54, "O 2p": 35, "the rest": 11}, "shares_of_the_highest_filled_state_percent": {"O 2p": 98, "the rest": 1}, "shares_of_the_lowest_empty_state_percent": {"Re 5d": 55, "O 2p": 30, "the rest": 15}}, "ground_state": {"method": "r²SCAN", "program": "our DFT code", "energy_above_hull_meV_per_atom": 59, "magnetic_order": "none"}, "notes_on_the_results": {"notes": ["The highest energy at which K 3p holds most of the states is −11.56 eV, and the next band begins 6.65 eV above that."]}, "run_times": {"this_property": ["Our DFT code, r²SCAN single point with density of states (12 atoms, 180 k-points, 1,440-point k-mesh for the density of states): 39 s on 16 vCPUs (Intel Xeon)."]}}